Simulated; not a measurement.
{"formula": "LaCu2Al3", "space_group": "Cmcm", "property": "electric field gradients and quadrupole couplings", "method": {"name": "r²SCAN", "program": "dft", "known_error": "In our tests on 74 crystals, 83 quadrupole couplings of various elements lay typically 10% from the measured ones, and within 25% four times in five, though small ones can be far off."}, "notes": ["The gradients are for atoms at rest. Vzz is the tensor's principal value of largest size. A coupling is the size of eQVzz/h, for the isotope's tabulated quadrupole moment Q (Stone, IAEA, INDC(NDS)-0833, 2021). A site's number counts its element's sites in the structure's order."], "caution": "Some of these results are doubtful; see the notes after them.", "structure": {"cell": {"a": 10.465, "b": 8.061, "c": 5.078}, "sites": [["La", "4c", 0, 0.1643, 0.25], ["Cu", "8e", 0.2979, 0, 0], ["Al", "4c", 0, 0.5681, 0.25], ["Al", "8g", 0.1946, 0.777, 0.25]], "relaxed_in": "r²SCAN", "starting_structure": "a calculated one from the Alexandria database"}, "values": {"sites": {"La": {"Vzz_1e21_V_per_m2": -7.12, "asymmetry": 0.12, "isotope": "139La", "quadrupole_coupling_size_MHz": 35.4, "highest_NQR_line_MHz": 7.58}, "Cu": {"Vzz_1e21_V_per_m2": -1.68, "asymmetry": 0.41, "Vzz_axis": "along c (towards a neighbouring Cu)", "isotope": "63Cu", "quadrupole_coupling_size_MHz": 8.96, "highest_NQR_line_MHz": 4.61}, "Al1": {"Vzz_1e21_V_per_m2": -1.04, "asymmetry": 0.84, "isotope": "27Al", "quadrupole_coupling_size_MHz": 3.69, "highest_NQR_line_MHz": 1.0}, "Al2": {"Vzz_1e21_V_per_m2": -1.51, "asymmetry": 0.73, "isotope": "27Al", "quadrupole_coupling_size_MHz": 5.36, "highest_NQR_line_MHz": 1.48}}}, "ground_state": {"method": "r²SCAN", "program": "dft", "energy_above_hull_meV_per_atom": 47, "magnetic_order": "none"}, "notes_on_the_results": {"notes": ["By Löwdin's projections, Cu's d orbitals hold 9.70 electrons, and dxy + dx²−y² − (dxz + dyz)/2 − dz² is −0.01, with z along the axis of Vzz. These counts move charge from anions to cations, so they compare only between sites with like neighbours, and to about 0.03 electron. A positive imbalance makes Vzz more positive, but uneven p orbitals, which aren't counted, often outweigh it.", "At La, Al1 and Al2, a coarser mesh of k-points may change the gradient by up to a quarter, or by 0.04 × 10²¹ V/m² where it is small.", "Where the asymmetry is near 1, Vzz's sign and axis say little.", "The remaining notes are on the crystal's structure and ground state.", "The crystal lies 47 meV per atom above another structure of this formula, one built by analogy with a form of TbCu₂Al₃, in space group P6/mmm."]}, "run_times": {"this_property": ["r²SCAN single point with electric field gradients, 2 runs (12 atoms): 13 s (432 k-points) and 34 s (840 k-points) on 16 vCPUs (Intel Xeon).", "r²SCAN single point (12 atoms, 432 k-points): 18 s on 16 vCPUs (Intel Xeon).", "Together these used 17 vCPU-minutes."]}}